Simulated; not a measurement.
{"formula": "Y2N", "space_group": "P-3m1", "property": "magnetic ground state among collinear orders", "method": {"name": "r²SCAN+rVV10", "program": "dft", "known_error": "On metals with no moment on V to Ni or in an f shell in our tests, it told rightly whether a magnet has a net moment or is an antiferromagnet in 4 of 7, gave moments to 7 of 18 that have no magnetic order, and made weak magnets' moments several times too large. Its competing phases and elements may have used any of our builds. Put on one zero, their energies agreed within 0.13 meV per atom in nine of ten, but about one magnetic run in fifty ended in another state."}, "notes": ["The moments are spins alone, and a site's is that within a sphere whose radius is about 0.4 of its atom's shortest bond."], "caution": "Some of these results are doubtful; see the notes after them.", "values": {"magnetic_order": "antiferromagnetic", "kind_of_order_is_decided_in_this_method": true, "net_moment_μB_per_formula_unit": 0.0, "site_moments_μB": {"Y": [0.13, -0.13], "N": [0.03, -0.03]}, "list_of_orders": [{"order": "the ground state's order", "energy_meV_per_magnetic_atom": -32}, {"order": "parallel spins", "energy_meV_per_magnetic_atom": 0}, {"order": "no moments", "energy_meV_per_magnetic_atom": 69}]}, "structure": {"cell": {"a": 3.508, "c": 5.889}, "sites": [["Y", "2d", "1/3", "2/3", 0.2257], ["N", "1a", 0, 0, 0]], "relaxed_in": "r²SCAN+rVV10", "starting_structure": "a calculated one from the Alexandria database"}, "ground_state": {"method": "r²SCAN+rVV10", "program": "dft", "energy_above_hull_meV_per_atom": 65}, "notes_on_the_results": {"notes": ["By their coarse meshes of k-points, the list's energies can be several meV off.", "Spins are parallel out to 3.51 Å, and opposed in all of the Y–Y pairs at 3.81 Å and in none at 4.85 Å. The spins form (001) layers 2.7 to 3.2 Å apart, two up and two down. The pairs that N bridges at over 140° are Y–N–Y at 4.85 Å (180°), all parallel. Only some starts reach its moments, and DFT often gives such a metal moments that the real one lacks, so this one's may not be real.", "This is the lowest state found from seven collinear starts. The list's distances and energies, per Y, are from rougher runs with fewer k-points, on the structure relaxed from parallel spins. With the two compared states relaxed and with the full k-points, this state lies 31 meV per Y below parallel spins. Most of the moment lies outside the spheres of the atoms that count as magnetic, so these energies aren't couplings between those atoms' spins. The list leaves out further states, from −12.3 up."]}}